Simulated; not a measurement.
{"fragment": "N2", "formula": "N2", "face": "θ-CuAl₂(101)", "about": "Part of a network of reactions for the thermal atomic layer deposition of CuAl2 on itself. The slab was cut from the crystal at rev-vdW-DF2's lattice (a = 6.044, c = 4.870 Å), and is 6.3 Å thick, with its lowest 42% of atoms held and Al and Cu outermost. In rev-vdW-DF2 its surface energy is 20% above that of the lowest face that was tried, (001), at chemical potentials midway between those of the film's equilibria with its two neighbouring solids. In rev-vdW-DF2's tests of this slab with Cl, CO and an adatom, a finer k-mesh than the energies' moved an energy of adsorption by up to 0.03 eV (2.5%), a wider cell (where the site was the same) by 0.01 eV (1.1%), and more held layers by 0.11 eV (10.4%), where the percentages are of those energies' mean size. By rev-vdW-DF2's static energies this ending would take up more Al even at the film's Al-poor limit, so a lone fragment here binds to a face that would probably be partly covered. The film is taken to be this form of the crystal, though it may grow in another, or be amorphous.", "method": "Plane-wave PAW DFT. rev-vdW-DF2 made the structures and vibrations, from starts that learned potentials proposed, and r²SCAN+rVV10, optB88-vdW and RPBE are single points on those structures. optB88-vdW is close kin to rev-vdW-DF2, so their agreement shows little, and RPBE has no dispersion, so it binds large fragments too weakly. A star marks what is adsorbed. Each fragment is alone in its cell on a clean face, where a film that grows is crowded and rough. Energies are electronic, with no zero-point energy unless they say so. The slab is Al48Cu24, with its lowest 30 atoms held, in a cell of 1.41 nm² by 22.5 Å, with a dipole correction. Its k-mesh is 2×2 shifted for structures and 3×3 shifted for energies, which are extrapolated from a Gaussian smearing of 0.2 eV. Each energy had a search for lower electronic states. rev-vdW-DF2's also tested for a magnet, and the other methods have spin only where it found one. Free molecules and solids were relaxed in rev-vdW-DF2 too, in cells and meshes of their own, and each method has one cutoff for them and the slab. Atoms count as bonded within 1.22 times the sum of their covalent radii plus 0.1 Å, and hollows of different stacking aren't told apart. Wavenumbers are with the slab held still, so by the reduced mass the stretch of a bond to one of its atoms is too low, by up to about half where that atom is much the lighter.", "search": "The learned potential PET-MAD relaxed 40 starts, which were made by docking it at random sites. It then tried 16 changes to the lowest. Another learned potential relaxed 48 more starts. DFT relaxed 5 of the proposed structures.", "known_errors": ["Against 9 binding energies of H, O and small molecules on Ru, Rh and Ir, derived from measurements, the mean absolute error was 0.33 eV (29% of the mean size) in rev-vdW-DF2, 0.49 (43%) in r²SCAN+rVV10, 0.33 (29%) in optB88-vdW and 0.29 (25%) in RPBE. In rev-vdW-DF2, all of them were too strong. RPBE's error is mostly that of NH₃ and two alkanes, which it binds too weakly or not at all. In rev-vdW-DF2, 7 differences between them of over 0.2 eV (0.61 on average) were 25% off, and 100% had the right sign. So rev-vdW-DF2 missed our pass mark (0.2 eV and 25%, with differences under 50% off and 85% right in sign). Trends between faces are barely tested. No measured case had a halogen, a precursor or a large ligand, or was on Mo or a compound.", "A random 75 early fragments were searched again, about three times as hard and from another seed. In rev-vdW-DF2 that found a state over 0.1 eV lower (3% of a mean formation energy) in 6 of them, by at most 0.8 eV. The larger ones among them had had about 50 to 65 starts on PET-MAD, where later ones have 112."], "adsorption_energy_eV": {"reaction": "N2(g) → N2*", "rev-vdW-DF2": -0.08, "r²SCAN+rVV10": -0.08, "optB88-vdW": -0.12, "RPBE": 0.03, "range": "0.15 eV, of values near zero (0.04 eV without RPBE)", "signs": "too near zero to tell"}, "formation_energy_eV": {"reaction": "2 NH3(g) → N2* + 3 H2(g)", "rev-vdW-DF2": 1.6, "r²SCAN+rVV10": 1.9, "optB88-vdW": 1.43, "RPBE": 1.64, "range": "0.47 eV, 29% of their mean size (0.47 eV without RPBE)", "signs": "agree"}, "desorption": {"about": "Whole, by detailed balance with an ideal gas, assuming that every collision sticks with no barrier, on 15 sites a nm². It may react sooner. The adsorbate's atoms vibrate harmonically on a rigid slab, with imaginary modes and those under 50 cm⁻¹ raised to that, which understates the entropy of what is loosely bound.", "°C": [200, 300, 400], "rev-vdW-DF2_zero_point_change_on_adsorbing_eV": 0.01, "free_energy_of_adsorption_at_10_Pa_eV": {"rev-vdW-DF2": [0.77, 0.94, 1.1], "r²SCAN+rVV10": [0.77, 0.94, 1.1], "optB88-vdW": [0.74, 0.9, 1.07]}, "log10_rate_constant_per_s": {"rev-vdW-DF2": [12.4, 12.4, 12.3], "r²SCAN+rVV10": [12.4, 12.4, 12.3], "optB88-vdW": [12.0, 12.1, 12.1], "range": [0.4, 0.3, 0.2]}, "unbound_at_this_structure_or_too_weakly_bound_for_a_rate_in": ["RPBE"]}, "in_rev-vdW-DF2": {"bonded": "no bond to the slab", "bonds_to_the_slab_Å": "none, and the nearest contact is 3.79 Å", "own_bonds_Å": {"N1–N2": 1.1}, "bader_charge_e": -0.03, "bader_charges_e": {"N1": -0.03, "N2": 0.0}, "work_function_eV": {"clean": 4.6, "with_it": 4.59}, "largest_move_of_a_slab_atom_Å": 0.01, "wavenumbers_cm-1": "28i 17 20 36 46 2342", "structure_Å": "N1 0.00 0.00 2.90; N2 0.62 -0.46 3.69"}, "run_times": ["a search for a fragment's poses with the learned potential PET-MAD (74 atoms): 147 s on 16 vCPUs (AMD EPYC).", "relaxations with a learned potential, and not DFT (74 atoms): 7 s on one shared H100.", "rev-vdW-DF2 relaxation of a slab, 6 runs (72 to 74 atoms): 53 to 257 s each on 16 vCPUs (AMD EPYC, Intel Xeon).", "rev-vdW-DF2 single point on a slab, with a search for lower electronic states, 3 runs (72 to 74 atoms): 18 to 276 s each on 16 vCPUs (AMD EPYC, Intel Xeon).", "r²SCAN+rVV10 single point on a slab, with a search for lower electronic states, 2 runs (72 to 74 atoms): 152 to 178 s each on 16 vCPUs (AMD EPYC, Intel Xeon).", "optB88-vdW single point on a slab, with a search for lower electronic states, 2 runs (72 to 74 atoms): 28 to 75 s each on 16 vCPUs (AMD EPYC, Intel Xeon).", "RPBE single point on a slab, with a search for lower electronic states, 2 runs (72 to 74 atoms): 21 to 33 s each on 16 vCPUs (AMD EPYC).", "rev-vdW-DF2 force constants of an adsorbate by finite differences in the DFT code (74 atoms): 136 s on 16 vCPUs (AMD EPYC)."]}